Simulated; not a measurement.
{"formula": "Y2Fe3Rh2B4", "space_group": "Fmmm", "property": "relaxed structure and formation energy", "method": {"name": "r²SCAN", "program": "dft", "known_error": "On magnetic metals in our tests, it missed measured formation enthalpies by 0.08 eV per atom and volumes by 2% on average. Its competing phases and elements may have used any of our builds. Put on one zero, their energies agreed within 0.13 meV per atom in nine of ten, but about one magnetic run in fifty ended in another state."}, "notes": ["A learned potential took the relaxation's first steps, and DFT finished it. No distortion of lower symmetry was looked for, except any that an order of spins or orbitals brings, so the crystal may be unstable against one.", "The hull is built from a list of measured and predicted phases of these elements, in the same method. Most of those were relaxed by a learned potential and then loosely by DFT, which in a few left the potential's cell as it was.", "In our tests the cohesive energies of 22 transition metals missed by 0.4 eV per atom on average, and a compound carries its elements' errors in proportion.", "The states at the Fermi level are averaged over about 0.1 eV.", "A label such as Fe1 counts that element's sites, in the structure's order.", "Our list of phases has no other structure of this formula, so none was compared.", "r²SCAN puts the magnetic metals Cr, Fe and Co too low in energy beside many of their compounds, so one that has been made can seem unstable, most of all where that element is among its competing phases. In our tests, the formation energies of CoSb, Co₂P, Zr₂Co, HfCo₂, FeGe, FeSi and Cr₃Si lay about 0.1 to 0.2 eV per atom above measured ones, but those of Pt's alloys with Cr or Fe (CrPt₃, FePt, FePt₃ and Fe₃Pt) lay about as far below.", "r²SCAN can give a metal moments that are too large, or that the real one lacks, and can choose the wrong order."], "values": {"formation_energy_eV_per_atom": -0.477, "energy_above_hull_meV_per_atom": 95, "cohesive_energy_eV_per_atom": 5.74, "band_gap_eV": 0.0, "states_at_fermi_level_per_eV_per_atom": 0.15, "unenhanced_sommerfeld_coefficient_mJ_per_K2_per_mol_of_atoms": 0.35, "density_g_per_cm3": 7.32, "volume_Å3_per_atom": 12.26, "magnetic_order": "antiferromagnetic", "kind_of_order_is_decided_in_this_method": true, "net_moment_μB_per_formula_unit": 0.0, "dimensions_of_bonding": 3, "is_polar": false, "nearest_neighbours_Å": {"Fe–B": 1.99, "Rh–B": 2.22, "Y–B": 2.76}, "neighbours": {"Y": "8 B (2 at 2.76, 4 at 3.02 and 2 at 3.14 Å), 6 Fe (4 at 2.88 and 2 at 3.12 Å), 4 Rh at 3.11 Å and 3 Y (1 at 3.26 and 2 at 3.50 Å)", "Fe1": "4 B at 2.12 Å, 4 Rh at 2.65 Å and 4 Y at 3.12 Å", "Fe2": "4 B at 1.99 Å, 2 Fe at 2.66 Å, 2 Rh at 2.77 Å and 4 Y at 2.88 Å", "Rh": "4 B at 2.22 Å, 4 Fe (2 at 2.65 and 2 at 2.77 Å), 2 Rh at 2.66 Å and 4 Y at 3.11 Å", "B": "3 Fe (2 at 1.99 and 1 at 2.12 Å), 2 Rh at 2.22 Å and 4 Y (1 at 2.76, 2 at 3.02 and 1 at 3.14 Å)"}, "lowest_mixture_of_other_formulas": [{"formula": "YRhB2", "space_group": "Pnma", "share_of_atoms": 0.455, "formation_energy_eV_per_atom": -0.776, "structure_is_from": "our own calculations"}, {"formula": "Fe2B", "space_group": "I4/mcm", "share_of_atoms": 0.409, "formation_energy_eV_per_atom": -0.243, "structure_is_from": "the Materials Project"}, {"formula": "YRh", "space_group": "Pm-3m", "share_of_atoms": 0.136, "formation_energy_eV_per_atom": -0.874, "structure_is_from": "the Materials Project"}], "energy_above_that_mixture_meV_per_atom": 95}, "structure": {"cell": {"a": 5.312, "b": 9.163, "c": 11.084}, "sites": [["Y", "8i", 0, 0, 0.3531], ["Fe", "4a", 0, 0, 0], ["Fe", "8f", 0.25, 0.25, 0.25], ["Rh", "8e", 0.25, 0.25, 0], ["B", "16m", 0, 0.1576, 0.1405]], "relaxed_in": "r²SCAN", "before_relaxation": {"source": "a calculated one from the Open Quantum Materials Database", "space_group": "Fmmm", "cell": {"a": 5.296, "b": 9.218, "c": 11.106}, "sites": [["Y", "8i", 0, 0, 0.354], ["Fe", "4a", 0, 0, 0], ["Fe", "8f", 0.25, 0.25, 0.25], ["Rh", "8e", 0.25, 0.25, 0], ["B", "16m", 0, 0.1532, 0.14]]}}, "notes_on_the_results": {"notes": ["The formation energy is relative to hcp Y (ferromagnetic in r²SCAN, unlike the real metal; the moments lower that metal by about 40 meV per Y atom), ferromagnetic bcc Fe, fcc Rh and α-rhombohedral B.", "It has no gap, as the valence and conduction bands overlap, by at least 0.24 eV."]}, "run_times": {"relaxation_and_ground_state": ["The learned potential PET-OMat, first guess at the structure, which DFT may not use (11 atoms): 14 s on 4 vCPUs (AMD EPYC).", "r²SCAN single point, 8 runs (11 atoms): from 14 s (240 k-points, light settings) to 62 s (240 k-points, spin-polarised, light settings) on 4 vCPUs (Intel Xeon), summing to 4.3 min.", "r²SCAN single point, 15 runs (spin-polarised): from 14 s (22 atoms, 120 k-points, light settings) to 2.0 min (22 atoms, 128 k-points, light settings) on 16 vCPUs, summing to 7.9 min.", "r²SCAN relaxation, 5 runs (spin-polarised): from 18 s (11 atoms, 7×7×7 k-mesh, 6 steps) to 68 s (22 atoms, 140 k-points, 7 steps) on 16 vCPUs, summing to 3.3 min.", "r²SCAN single point, 3 runs (11 atoms, spin-polarised, light settings): from 91 s (245 k-points) to 9.4 min (256 k-points) on 4 vCPUs (Intel Xeon), summing to 18 min.", "r²SCAN single point with band energies, 3 runs (22 atoms, 360 k-points, spin-polarised): from 37 s (bands at 40 k-points) to 94 s (bands at 170 k-points) on 16 vCPUs, summing to 3.5 min.", "Together these used 5.4 vCPU-hours."]}}